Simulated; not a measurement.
{"formula": "YbSe", "space_group": "Fm-3m", "property": "relaxed structure and ground state", "method": {"name": "revPBE", "program": "dft", "in_general": "The crystal is relaxed with density functional theory in a plane-wave PAW code, using revPBE, a GGA functional, with spin. DFT starts from a learned potential's guess (PET-MAD or PET-OMat) where that lies near the starting structure, and from the starting structure too where the guess goes far. A few collinear magnetic orders are tried wherever a moment survives, and the relaxation keeps the starting symmetry unless such an order lowers it. All this is at 0 K, for perfectly ordered crystals, without zero-point energy, spin–orbit coupling, a Hubbard U or long-range dispersion forces."}, "notes": ["Yb's 4f electrons are in the valence. Functionals often place such levels poorly, and we haven't tested revPBE on them."], "structure": {"cell": {"a": 5.929}, "sites": [["Yb", "4a", 0, 0, 0], ["Se", "4b", 0.5, 0.5, 0.5]], "relaxed_in": "revPBE", "starting_structure": "a measured one from the Crystallography Open Database", "before_relaxation": {"space_group": "Fm-3m", "cell": {"a": 5.867}, "sites": [["Yb", "4a", 0, 0, 0], ["Se", "4b", 0.5, 0.5, 0.5]]}}, "values": {"volume_Å3_per_atom": 26.05, "density_g_per_cm3": 8.03, "formation_energy_eV_per_atom": -1.857, "band_gap_eV": 0.0, "magnetic_order": "none"}, "measured": ["Measured at an unlisted temperature: a = 5.867 Å (Wyckoff, Crystal Structures, volume 1, 1963; COD 9008774). The relaxed volume is 3.2% larger."], "notes_on_the_results": {"notes": ["Relaxed YbSe: space group Fm-3m, 2 atoms in the primitive cell, 26.05 Å³ per atom, 8.03 g/cm³", "Neighbours: Yb has 6 Se at 2.96 Å [YbSe₆ octahedron]. Se has 6 Yb at 2.96 Å.", "Formation energy: −1.857 eV per atom, from fcc Yb (space group Fm-3m) and trigonal Se (space group P3_121).", "Magnetism: no moments. No lower state came from starting with parallel spins.", "Band gap (revPBE): none, so it is a metal. The density of states at the Fermi level, averaged over about 0.1 eV, is 0.45 per eV per atom."]}, "run_times": {"this_calculation": ["revPBE single point, 4 runs (2 atoms): from 2 s (6×6×6 k-mesh, spin-polarised) to 7 s (1,024 k-points, spin-polarised, light settings) on 4 vCPUs (AMD EPYC), summing to 13 s.", "revPBE relaxation, 2 runs (2 atoms, 4 steps): 8 s (12×12×12 k-mesh) and 9 s (16×16×16 k-mesh) on 4 vCPUs (AMD EPYC).", "revPBE single point with band energies (2 atoms, 1,024 k-points, bands at 145 k-points): 2 s on 4 vCPUs (AMD EPYC).", "Together these used 2.1 vCPU-minutes."]}}